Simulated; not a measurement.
{"formula": "CdO", "space_group": "P6_3mc", "property": "refractive index and optical absorption", "method": {"name": "r²SCAN by independent particles, moved to HSE06's gap, without excitons, local fields, phonons or spin–orbit coupling", "program": "dft", "known_error": "In our tests on 54 crystals with direct gaps over 1.2 eV, it missed the refractive index measured below the gap by 3% on average, while Abbe numbers were about a quarter too high, and absorption near the edge was often only half the measured."}, "notes": ["The onsets share the error of HSE06's gap. In our tests on 31 oxides and halides of Zn, Cd, Ga, In, Ge, Sn or Sb, HSE06's gap was nearly always narrower than the measured one, by 0.55 eV on average.", "The remaining notes are on the crystal's structure and ground state.", "The gap of an oxide of Zn, Cd, In or tetravalent Sn in r²SCAN is often half the real one."], "caution": "Some of these results are doubtful; see the notes after them.", "structure": {"cell": {"a": 3.651, "c": 5.63}, "sites": [["Cd", "2b", "1/3", "2/3", 0], ["O", "2b", "1/3", "2/3", 0.3943]], "relaxed_in": "r²SCAN", "starting_structure": "a calculated one from the Alexandria database"}, "values": {"refractive_index_at_long_wavelengths": 2.32, "electronic_permittivity": 5.37, "refractive_index_at_589_nm": 2.15, "refractive_index_at_589_nm_by_polarisation": {"across c": 2.11, "along c": 2.23}, "birefringence_at_long_wavelengths": 0.087, "birefringence_at_589_nm": 0.123, "abbe_number": null, "onset_of_direct_absorption_at_1_per_μm_eV": 1.11, "onset_above_band_gap_eV": 0.0, "onset_of_direct_absorption_at_10_per_μm_eV": 1.66, "direct_absorption_at_589_nm_per_μm": 13, "efficiency_of_an_ideal_solar_cell_0.5_μm_thick_by_direct_absorption_percent": 33.0}, "measured": ["Measured on CdO (Fm-3m): electronic permittivity 5.4.", "Measured on CdO (phase not stated): refractive index 2.49 (298 K, lithium line).", "Measured on CdO (phase not stated): refractive index 2.49 (lithium light).", "Measured on CdO (Fm-3m): refractive index 2.49 (at 670.8 nm, 298 K).", "Measured on CdO (monteponite (halite type), Fm-3m): refractive index 2.49 (at 589 nm).", "Measured on CdO (NaCl type, Fm-3m): refractive index 2.49 (average over various wavelengths)."], "ground_state": {"method": "r²SCAN", "program": "dft", "energy_above_hull_meV_per_atom": 78, "magnetic_order": "none"}, "notes_on_the_results": {"notes": ["Every transition is moved up by 0.93 eV, which makes the least direct gap 1.11 eV, as in HSE06. That is also its band gap.", "The transition across r²SCAN's least direct gap, at Γ, is allowed: its Kane energy 2|p|²/m is 2.81 eV, as a mean over polarisations (4.2 across c and 0.00 along c). That is summed over the 2 transitions within about 0.03 eV of the lowest.", "Some polarisation reaches 1 per μm at 1.11 eV, and at 1.27 eV all of them do, a spread of 0.16 eV. By axis, it is first reached at 1.11 eV across c and 1.27 eV along c.", "Up to 8 eV, the mean ε₂, smoothed by 0.1 eV, has peaks of 2.8 at 1.6 eV and 2.5 at 6.7 eV.", "Light of 589 nm lies above the direct gap, so the index there is the real part of a complex one, which we haven't tested and which can change fast with the wavelength. The mean index doesn't rise from 656 nm to 486, where it is 2.23 and 2.03, so it has no Abbe number.", "Sunlight (AM1.5G) offers 43.9 mA/cm² above the band gap of 1.11 eV, of which a film 500 nm thick on a mirror, with no reflection at its front, absorbs 43.7. With only the radiative loss of a perfect absorber with that gap, a film's efficiency would be 33.0%. That is as uncertain as the absorption near the edge.", "The shift exceeds the gap that it corrects, so the strength of the absorption near the edge is uncertain.", "The remaining notes are on the crystal's structure and ground state.", "Started from a learned potential's guess instead, DFT relaxes the crystal into another form, with space group P6_3/mmc and 15.32 Å³ per atom, which is 30 meV per atom lower.", "The crystal lies 78 meV per atom above another structure of this formula, a measured one (COD 9006671) in space group Fm-3m."]}, "run_times": {"this_property": ["HSE06 single point with band energies (4 atoms, 320 k-points, bands at 1 k-point): 10 s on 16 vCPUs (AMD EPYC).", "r²SCAN single point with independent-particle optics (4 atoms, 700 k-points, 41 bands, k·p interpolation between the k-points): 17 s on 4 vCPUs (AMD EPYC).", "r²SCAN single point with independent-particle optics (4 atoms, 700 k-points, 1 k-point for the optics, 6 empty bands): 6 s on 4 vCPUs (AMD EPYC).", "Together these used 4.2 vCPU-minutes."]}}